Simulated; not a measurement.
{"formula": "Rb2MnSe2S", "space_group": "P-1", "property": "orbital make-up of the electronic states", "method": {"name": "r²SCAN+rVV10, with Löwdin's projections of the states", "program": "our DFT code", "known_error": "In our tests on 61 crystals, our DFT code and VASP agreed within 0.05 eV on a centre and 1 point on a share nine times in ten, but another choice of orbitals often changes a share by 10 to 60% of itself, and typically moves a centre by 0.1 eV, or by 0.3 for an early metal's d and 0.7 for a metal's p."}, "notes": ["Our DFT code projects the states on free atoms' orbitals, made orthogonal by Löwdin's method, and our own script averages over energy, so counts and shares are approximate.", "A shell's centre is the mean energy of the middle 80% of its filled states, over all its element's atoms, and its marks are the means around their 10% and 90% points. Its count includes its share of the bonds, so a formally empty shell has one too.", "Energies are from the valence-band top, and states are counted down to −12 eV, or −17 for Rb 4p, Se 4p and S 3p. A shell may have gaps between its marks, so its centre is a mean and needn't be a level. Weight in a distant band can pull a mark far out, and the centre too.", "The shares of the highest filled and the lowest empty state are means over any states that are degenerate with them. Those within 0.3 eV can differ, since a flatter band nearby can outweigh that state.", "The rest of the states lies in shells that aren't named, such as most elements' outer s, or in no orbital, as between the atoms. Most metals' empty p shells aren't projected on, so their neighbours' counts and shares take in part of that weight.", "These states are calculated without spin–orbit coupling, which would split Rb 4p and Se 4p.", "The remaining notes are on the crystal's structure and ground state.", "Without a U, the gap in r²SCAN+rVV10 of a compound with moments on an open d shell can be several times too narrow.", "r²SCAN+rVV10 can choose the wrong magnetic order, or give one to a crystal that really has none."], "values": {"filled_shells": {"Rb 4p": {"electrons_per_atom": 6.0, "centre_eV": -10.58, "lower_mark_eV": -10.8, "upper_mark_eV": -10.4}, "Mn 3d": {"electrons_per_atom": 5.5, "centre_eV": -2.77, "lower_mark_eV": -4.1, "upper_mark_eV": -0.7}, "Se 4p": {"electrons_per_atom": 4.9, "centre_eV": -1.6, "lower_mark_eV": -3.1, "upper_mark_eV": -0.3}, "S 3p": {"electrons_per_atom": 4.8, "centre_eV": -3.07, "lower_mark_eV": -4.5, "upper_mark_eV": -1.1}}, "shares_within_0.3_eV_of_the_valence_band_top_percent": {"Se 4p": 58, "Mn 3d": 30, "S 3p": 6, "the rest": 6}, "shares_within_0.3_eV_of_the_conduction_band_bottom_percent": {"Mn 3d": 36, "Se 4p": 32, "S 3p": 28, "the rest": 5}, "shares_of_the_highest_filled_state_percent": {"Se 4p": 58, "Mn 3d": 30, "S 3p": 6, "the rest": 6}, "shares_of_the_lowest_empty_state_percent": {"Mn 3d": 37, "Se 4p": 32, "S 3p": 26, "the rest": 5}}, "structure": {"cell": {"a": 6.93, "b": 7.171, "c": 8.961, "alpha": 70.94, "beta": 70.11, "gamma": 66.74}, "sites": [["Rb", "2i", 0.0853, 0.1819, 0.1487], ["Rb", "2i", 0.3428, 0.5507, 0.3206], ["Mn", "2i", 0.3858, 0.0427, 0.6647], ["Se", "2i", 0.1675, 0.3508, 0.7346], ["Se", "2i", 0.3872, 0.8207, 0.9119], ["S", "2i", 0.2929, 0.9487, 0.4928]], "relaxed_in": "r²SCAN+rVV10", "starting_structure": "a calculated one from the Open Quantum Materials Database"}, "ground_state": {"method": "r²SCAN+rVV10", "program": "our DFT code", "energy_above_hull_meV_per_atom": 113, "magnetic_order": "antiferromagnetic"}, "notes_on_the_results": {"notes": ["The highest energy at which Rb 4p holds most of the states is −10.33 eV, and the next band begins 5.50 eV above that."]}, "run_times": {"this_property": ["Our DFT code, r²SCAN+rVV10 single point with density of states (24 atoms, 60 k-points, 240-point k-mesh for the density of states, spin-polarised): 6.5 min on 16 vCPUs (Intel Xeon)."]}}